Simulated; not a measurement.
{"formula": "Y2Pd2Cu15", "space_group": "R-3m", "property": "pair of antisites", "of": {"defect": "Cu and Pd on each other's sites", "charge": 0}, "method": {"name": "r²SCAN supercell, relaxed in a fixed cell", "program": "dft", "known_error": "It wasn't checked against measurement; in our tests larger cells changed it by up to 0.52 eV, and may change it by more where the two atoms aren't neighbours or leave their sites."}, "notes": ["Two nearby atoms of unlike elements, from among Cu, Pd and Y, were exchanged in a supercell of 76 atoms that repeats every 10.7 Å, and all atoms were relaxed in the fixed cell.", "An element's sites are numbered in the order in which the structure lists them."], "structure": {"cell": {"a": 8.567, "c": 12.295}, "sites": [["Y", "6c", 0, 0, 0.3388], ["Pd", "6c", 0, 0, 0.1065], ["Cu", "9d", 0.5, 0, 0.5], ["Cu", "18f", 0.2959, 0, 0], ["Cu", "18h", 0.1647, 0.8353, 0.4863]], "relaxed_in": "r²SCAN", "starting_structure": "a calculated one from the Alexandria database"}, "values": {"energy_to_exchange_two_nearby_atoms_eV": -0.03}, "ground_state": {"method": "r²SCAN", "program": "dft", "energy_above_hull_meV_per_atom": 31, "magnetic_order": "none"}, "notes_on_the_results": {"notes": ["The cheapest pair that stays exchanged is Cu3–Pd (2.66 Å), whose exchange takes −0.03 eV. Since that is below zero, the crystal is lower with some atoms exchanged than in this order.", "The mean distance to the atoms that were nearest to each site goes from 2.54 to 2.59 Å with Pd on Cu3's site (9 Cu, which end at 2.53 to 2.72 Å) and from 2.74 to 2.72 Å with Cu on Pd's site (1 Y, 2 Pd and 11 Cu, which end at 2.49 to 2.93 Å).", "A learned potential (PET-OMat) gave DFT its first guesses, and found no other low minimum by pushing the atoms around this pair, leaving aside any in which it goes back. Also relaxed: Cu2–Pd (2.85 Å), 0.02 eV higher; Cu1–Pd (2.58 Å), 0.37 eV higher. Part of that comparison is only on the relaxation's coarser k-points. Cu3–Y (3.17 Å) doesn't count, since on relaxing one of the two atoms goes back to its own site. Further pairs were relaxed only with that potential, which puts Pd–Y (2.86 Å), Cu3–Y (3.04 Å), Cu2–Y (3.03 Å) and 2 more higher, though it can misrank them."]}, "run_times": {"this_property": ["The learned potential PET-OMat, relaxations of a supercell with an antisite pair (76 atoms, 9 defect positions): 89 s on 16 vCPUs (AMD EPYC).", "r²SCAN relaxation in a fixed cell, 5 runs (76 atoms, 3×3×3 k-mesh): from 83 s (4 steps) to 7.4 min (13 steps) on 16 vCPUs, summing to 17 min.", "r²SCAN single point, 11 runs: from 45 s (19 atoms, 700 k-points) to 33 min (76 atoms, 175 k-points) on 16 vCPUs, summing to 87 min.", "r²SCAN single point (19 atoms, 108 k-points): 25 s on 4 vCPUs (Intel Xeon).", "Together these used 28 vCPU-hours.", "Its runs, timed or not, include those on the perfect crystal."]}}